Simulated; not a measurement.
{"formula": "La2Pd3Zn4In", "space_group": "P-4m2", "property": "orbital make-up of the electronic states", "method": {"name": "r²SCAN, with Löwdin's projections of the states", "program": "our DFT code", "known_error": "In our tests on 61 crystals, our DFT code and VASP agreed within 0.05 eV on a centre and 1 point on a share nine times in ten, but another choice of orbitals often changes a share by 10 to 60% of itself, and typically moves a centre by 0.1 eV, or by 0.3 for an early metal's d and 0.7 for a metal's p."}, "notes": ["Our DFT code projects the states on free atoms' orbitals, made orthogonal by Löwdin's method, and our own script averages over energy, so counts and shares are approximate.", "A shell's centre is the mean energy of the middle 80% of its filled states, over all its element's atoms, and its marks are the means around their 10% and 90% points. Its count includes its share of the bonds, so a formally empty shell has one too.", "In our tests against measurement (in arXiv:1505.05245 and arXiv:2007.11150), r²SCAN put the d states of Zn and Cd 1.6 to 3.2 eV too high.", "Energies are from the Fermi level, and states are counted down to −12 eV, or −17 for La 5d, Zn 3d, In 5s and In 5p. A shell may have gaps between its marks, so its centre is a mean and needn't be a level. Weight in a distant band can pull a mark far out, and the centre too.", "Densities of states are of both spins, and are converged to about 5%, except beside narrow peaks and in dips. Those at the Fermi level are averaged over about 0.1 eV, so beside a steep edge they take in its tail.", "The rest of the states lies in shells that aren't named, such as most elements' outer s, or in no orbital, as between the atoms. Most metals' empty p shells aren't projected on, so their neighbours' counts and shares take in part of that weight.", "The d shell of La is wide enough to take in part of the neighbours' states, so its weight in the filled states and at the Fermi level can be too high.", "The f shell of La is empty in the free atom, so its count is mixed in from other states, and its weight in the filled states and at the Fermi level depends much on the projection.", "These states are calculated without spin–orbit coupling, which would split In 5p."], "values": {"filled_shells": {"La 5d": {"electrons_per_atom": 2.3, "centre_eV": -2.3, "lower_mark_eV": -5.8, "upper_mark_eV": -0.3}, "La 4f": {"electrons_per_atom": 0.2, "centre_eV": -1.73, "lower_mark_eV": -4.6, "upper_mark_eV": -0.2}, "Pd 4d": {"electrons_per_atom": 9.4, "centre_eV": -3.22, "lower_mark_eV": -4.6, "upper_mark_eV": -2.1}, "Zn 3d": {"electrons_per_atom": 10.0, "centre_eV": -7.4, "lower_mark_eV": -7.6, "upper_mark_eV": -7.1}, "In 5s": {"electrons_per_atom": 1.4, "centre_eV": -5.82, "lower_mark_eV": -8.2, "upper_mark_eV": -1.3}, "In 5p": {"electrons_per_atom": 2.7, "centre_eV": -2.71, "lower_mark_eV": -6.1, "upper_mark_eV": -0.4}}, "states_at_the_fermi_level_per_eV_per_atom": 0.58, "mean_states_per_eV_per_atom_in_ranges_from_the_fermi_level": {"−1.5 to 0 eV": 0.44, "−0.3 to 0 eV": 0.48, "0 to 0.3 eV": 0.6, "0 to 1.5 eV": 0.59}, "shares_at_the_fermi_level_percent": {"La 5d": 36, "In 5p": 13, "Pd 4d": 9, "La 4f": 4, "In 5s": 2, "Zn 3d": 1, "the rest": 35}, "states_at_the_fermi_level_per_eV_per_atom_of_its_element": {"La 5d": 1.04, "La 4f": 0.12, "Pd 4d": 0.17, "Zn 3d": 0.009, "In 5s": 0.089, "In 5p": 0.78}}, "structure": {"cell": {"a": 4.208, "c": 11.334}, "sites": [["La", "2g", 0, 0.5, 0.2602], ["Pd", "1a", 0, 0, 0], ["Pd", "2g", 0, 0.5, 0.6307], ["Zn", "1c", 0.5, 0.5, 0.5], ["Zn", "1d", 0, 0, 0.5], ["Zn", "2g", 0, 0.5, 0.8559], ["In", "1b", 0.5, 0.5, 0]], "relaxed_in": "r²SCAN", "starting_structure": "a calculated one from the Alexandria database"}, "ground_state": {"method": "r²SCAN", "program": "our DFT code", "energy_above_hull_meV_per_atom": 56, "magnetic_order": "none"}, "notes_on_the_results": {"notes": ["Within 1.5 eV of the Fermi level the density of states, per eV and atom and averaged over about 0.1 eV, is highest (0.74) at +0.65 eV. It stays above half of that from −0.93 to +1.43 eV. Within 1.5 eV of the Fermi level it is lowest (0.32) at the upper end of that range."]}, "run_times": {"this_property": ["Our DFT code, r²SCAN single point with density of states (10 atoms, 243 k-points, 1,536-point k-mesh for the density of states): 33 s on 16 vCPUs (AMD EPYC)."]}}